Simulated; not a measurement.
{"film": "amorphous In–Ga–Zn oxide (In:Ga:Zn = 1:1:2)", "defect": "one H in an oxygen vacancy", "method": "Plane-wave PAW DFT in VASP 6.6.1, with the potentials In_d, Ga_d_GW, Zn, O and H, at 450 eV, in a periodic amorphous cell of about 72 metal atoms, made self-consistent at the one k-point (¼, ¼, ¼). Each run begins with a rough one in PBEsol, which in a charged cell gives a BRMIX warning, as it starts from neutral atoms. Every run is a single point at a structure that r²SCAN relaxed in our DFT code, in a cell that a learned potential had quenched. A defect's structure is a minimum from a search about one site. It needn't be the lowest there, nor its charge the stable one. The cell has one defect for about 100 O, and a uniform background cancels any charge. Its O are matched to the perfect film's by the least movement, which also names any vacant site, and a distance from the defect is from the nearest of that site and its H. r²SCAN and LAK are meta-GGAs, and HSE06 is a screened hybrid. A shift is a core electron's binding energy, as XPS sees it, less its element's mean in the perfect cell. An initial-state shift has no hole, and is that of the depth of r²SCAN's 1s level, for the metals too. A shift with the hole comes from the cost in total energy of taking an electron from one atom's O 1s, In 3d, Ga 2p or Zn 2p shell and out of the cell, while the valence electrons relax, without spin, and the atoms and the other core electrons are held. That cost less the 1s level's depth is set against its mean over eight O, or two atoms of that metal, drawn at random from the perfect cell, and the difference is added to the initial-state shift. A defect's cell is aligned with the perfect one on the levels of the half of the atoms that lie furthest from the defect. The atoms described are any hydroxyl's O, the nearest metal to any H on metal and, where electrons are trapped, the nearby metal or pair of metals whose spheres gain most s electrons in r²SCAN. Beside an H, those must also match the metals that hold the electrons in our DFT code. If that leaves no O or no metal, the most changed one is added, which is that within 4 Å whose 1s level the defect moves most, up or down. In, Ga and Zn count as bonded to O within 2.65, 2.35 and 2.5 Å, and to H within 2.45, 2.2 and 2.25, and H to O within 1.3.", "film's_making": "The film is modelled by 8 cubic, periodic and stoichiometric cells of 162 atoms, with no surface and no hydrogen of their own. A learned potential cooled each from a melt, at 30 K/ps from 1,900 to 700 K, at no pressure. Most compositions were cooled more slowly, but those like this one then tend to crystallise. r²SCAN relaxed the cells to zero pressure, though a cube keeps a shear stress of about 1 GPa, and aged them: it put a vacancy (neutral, and +2) or a proton at each O, or a hydride beside each metal atom, relaxed, undid that and relaxed again, and kept any form that was over 0.04 eV lower with no O–O or metal–metal bond. A wider search can still find lower ones. A sputtered or ALD film isn't made so, and its structure may differ.", "known_errors": "An initial-state shift can have the wrong sign beside a defect: in our first 450 or so defects, r²SCAN's hole added 0.4 to 1.0 eV at a hydroxyl, and took 0.3 to 1.0 eV from a metal with trapped electrons, 0.2 ± 0.1 from a hydride's metal and 0.1 ± 0.2 from an O beside a vacancy. Beside a charged defect that was alone, with no free carriers, the shifts would be roughly 0.2 eV higher for each positive charge and lower for each negative one, which can be 100% of them, and that isn't added. The few drawn atoms leave the zero of the shifts with a hole unsure by about 0.04 eV, or 8% of a shift of 0.5 eV. In five defects' cells, a cutoff of 600 eV or four k-points moved r²SCAN's shifts by at most 0.01 eV, or 2% of their mean size. Between gases, such shifts were within about 5% of those of PySCF with all electrons, though each metal had only two or three gases. No larger cell was tried, and no second code has repeated a film.", "lab_check": "Against hydroxyls' measured O 1s shifts in eight crystalline hydroxides and oxyhydroxides, r²SCAN's were 14% (0.16 eV) off on average, mostly too small, which passes our bar of 25%. LAK's and HSE06's were 12% off. In amorphous InGaZnO₄, ZnGa₂O₄ and ZnAl₂O₄, seven separations of O 1s from a metal's line, less the same in that metal's own oxide, were 92% (0.23 eV) off in r²SCAN, which misses that bar, though the sources themselves scatter by 0.1 to 0.3 eV. The shifts of metal–metal bonds in GaSe and InSe had the right sign and were 33% too small, but are too few for a test. No shift at a vacancy or a hydride was checked.", "series": "XPS shifts: single H atoms in oxygen vacancies in amorphous In–Ga–Zn oxide (In:Ga:Zn = 1:1:2)", "cell": {"name": "cell 4, site 107", "atoms_with_no_defect": "In18 Ga18 Zn36 O90", "side_Å": 12.73, "film's_density_g/cm³": 5.67}, "charge": "−1", "hydrogen_is": "H on metal", "metals_about_the_vacant_site_in_the_perfect_film": "InZn2", "atoms_within_4_Å_of_the_defect_or_described_below,_by_their_numbers_in_this_cell,_xyz_in_Å": "the vacant site: 0.22 0.46 -0.42; H 161: 0.00 0.00 0.00; Zn 43: 1.04 -1.22 -0.41; Zn 62: -1.05 -0.69 1.10; O 142: 2.37 0.62 -1.82; Zn 55: 2.50 2.17 -0.67; O 86: 2.29 -1.23 1.24; In 11: -1.97 0.99 -2.27; O 111: -0.07 -2.63 -1.35; O 105: -0.28 -2.12 2.15; O 153: -2.38 0.53 1.82; O 110: -0.14 1.79 -3.16; O 92: -2.59 -1.77 0.33; O 116: 0.15 1.26 2.90; Zn 52: 1.37 0.55 -3.49; O 90: 2.75 1.90 1.31; In 12: -0.31 3.64 -1.86; O 73: 2.60 -2.10 -1.30; Ga 26: -1.54 1.97 2.58; In 14: -3.61 0.28 -0.04; Ga 24: 1.52 -2.10 2.67; O 98: -2.21 3.08 -1.67; Zn 64: -1.95 -3.18 -0.81; O 126: 1.68 3.92 -1.24; Ga 31: 3.70 -0.65 -1.87", "about_this_form": ["In r²SCAN this form's highest filled level lies over the conduction edge or within 0.3 eV of it, so in a larger cell the band may take its electrons.", "Its H is bonded as at charge +1, and metals nearby trap the two further electrons. Except in Ga-rich films with no In, such forms nearly always lie over their site's form at +1 in HSE06, even with the Fermi level at the conduction edge.", "The film doesn't go back once this defect is undone, so its changes include a lasting rearrangement."], "atoms": [{"line": "O 1s of atom 142", "is": "the most changed O within 4 Å", "neighbours_(and_how_many_O_each_metal_has)": "Ga at 1.84 Å (4 O), Zn at 1.94 Å (4 O), Zn at 1.94 Å (4 O)", "from_the_defect_Å": 2.58, "in_the_perfect_film": "Ga at 1.80 Å (4 O), Zn at 1.91 Å (4 O), Zn at 1.95 Å (4 O)", "moved_from_there_Å": 0.34, "initial-state_shift_in_r²SCAN_eV": 0.48, "of_which_the_change_from_the_perfect_film_eV": 0.55, "shift_with_the_hole_eV": {"r²SCAN": 0.45, "LAK": 0.46, "HSE06": 0.47}}, {"line": "Zn 2p of atom 43", "is": "the nearest metal to an H on metal", "neighbours": "O at 2.01, 2.03 and 2.07 Å; H at 1.65 Å; nearest metal Zn at 2.63 Å", "from_the_defect_Å": 1.65, "in_the_perfect_film": "O at 1.92, 2.00, 2.03 and 2.09 Å; nearest metal Zn at 2.77 Å", "moved_from_there_Å": 0.25, "initial-state_shift_in_r²SCAN_eV": 0.81, "of_which_the_change_from_the_perfect_film_eV": 0.8, "shift_with_the_hole_eV": {"r²SCAN": 0.49, "LAK": 0.49, "HSE06": 0.51}}, {"line": "In 3d of atom 11", "is": "a metal with a share of the trapped electrons", "neighbours": "O at 2.19, 2.19, 2.19 and 2.37 Å; nearest metal In at 2.86 Å", "from_the_defect_Å": 2.92, "in_the_perfect_film": "O at 2.08, 2.08, 2.11, 2.19 and 2.31 Å; nearest metal Zn at 3.08 Å", "moved_from_there_Å": 0.91, "s_electrons_gained_in_r²SCAN": 0.17, "initial-state_shift_in_r²SCAN_eV": 0.07, "of_which_the_change_from_the_perfect_film_eV": 0.19, "shift_with_the_hole_eV": {"r²SCAN": -0.58, "LAK": -0.62, "HSE06": -0.63}}, {"line": "In 3d of atom 14", "is": "a metal with a share of the trapped electrons", "neighbours": "O at 2.11, 2.23, 2.24, 2.32 and 2.32 Å; nearest metal In at 2.86 Å", "from_the_defect_Å": 3.62, "in_the_perfect_film": "O at 2.08, 2.12, 2.12, 2.19 and 2.27 Å; nearest metal Zn at 3.09 Å", "moved_from_there_Å": 0.42, "s_electrons_gained_in_r²SCAN": 0.07, "initial-state_shift_in_r²SCAN_eV": 0.01, "of_which_the_change_from_the_perfect_film_eV": 0.03, "shift_with_the_hole_eV": {"r²SCAN": -0.53, "LAK": -0.59, "HSE06": -0.6}}], "other_atoms_within_4_Å": {"columns": "the atom (and its neighbours), its distance from the defect in Å, its initial-state shift in r²SCAN, and the change in that from the perfect film, in eV", "rows": ["Zn 62 (3 O and 1 H, was 4 O) 1.67 0.56 0.64", "Zn 55 (4 O) 2.87 0.29 0.42", "O 86 (GaZn3) 2.88 -0.14 0.03", "O 111 (In2Zn2) 2.96 -0.04 0.12", "O 105 (InGaZn) 3.03 0.25 -0.10", "O 153 (InGaZn) 3.04 -0.23 -0.03", "O 110 (In3Zn) 3.08 0.29 0.44", "O 92 (InGaZn2, was In2Zn2) 3.16 0.10 0.06", "O 116 (Ga2Zn) 3.17 0.23 -0.03", "Zn 52 (4 O) 3.28 0.20 0.24", "O 90 (GaZn3) 3.39 0.22 0.21", "In 12 (5 O) 3.54 0.12 0.04", "O 73 (InGaZn2) 3.59 0.25 0.18", "Ga 26 (4 O) 3.59 -0.21 0.03", "Ga 24 (4 O) 3.72 -0.35 -0.05", "O 98 (In2Zn) 3.79 -0.64 -0.20", "Zn 64 (4 O) 3.81 -0.08 -0.27", "O 126 (InZn3) 3.85 0.78 0.28", "Ga 31 (4 O) 3.93 0.30 0.26"]}, "initial-state_shifts_in_r²SCAN_of_the_cell's_89_O": {"mean_change_from_the_perfect_film_of_the_12_within_4_Å_eV": 0.12, "greatest_eV": {"here": 1.05, "at_the_same_sites_in_the_perfect_film": 0.8}, "number_over_+0.8_eV": {"here": 2, "at_the_same_sites_in_the_perfect_film": 0}}, "rough_addition_to_the_shifts_beside_the_defect_if_it_were_alone,_with_no_background_or_free_carriers,_as_a_point_charge_in_the_film's_calculated_static_permittivity_eV": -0.23, "mean_seconds_for_one_hole_on_16_vCPUs,_with_the_last_two_starting_from_r²SCAN's_orbitals": {"the start in PBEsol": 240, "r²SCAN": 404, "LAK": 520, "HSE06": 2558}, "run_times": ["r²SCAN ground state, with core levels and field gradients, in VASP, 2 runs (162 atoms): 599 to 636 s each on 16 vCPUs (AMD EPYC, Intel Xeon).", "single points with a core hole in r²SCAN, then LAK, then HSE06, in VASP, 4 runs (162 atoms): 2,777 to 4,457 s each on 16 vCPUs (AMD EPYC, Intel Xeon).", "LAK ground state, with core levels and field gradients, in VASP (162 atoms): 479 s on 16 vCPUs (AMD EPYC).", "HSE06 ground state, with core levels and field gradients, in VASP (162 atoms): 4,356 s on 16 vCPUs (AMD EPYC)."]}